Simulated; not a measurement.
{"formula": "PtV2Te6", "space_group": "C2/m", "property": "electric field gradients and quadrupole couplings", "method": {"name": "r²SCAN+rVV10", "program": "dft", "known_error": "These runs use the DFT code's usual PAW data, as the ground state did."}, "notes": ["The gradients are for atoms at rest. Vzz is the tensor's principal value of largest size. A coupling is the size of eQVzz/h, for the isotope's tabulated quadrupole moment Q (Stone, IAEA, INDC(NDS)-0833, 2021). A site's number counts its element's sites in the structure's order.", "Spin–orbit coupling is left out, which can move the gradients at and beside Pt and Te. In our tests it moved some heavy elements' by next to nothing, and Bi's in Bi₂Se₃ by over half.", "We haven't compared a gradient at Pt with measurement, so the known error doesn't cover it.", "The gradients are those of the magnetic state, whose order, uneven filling of the orbitals or slight distortion can give a site a gradient or an asymmetry that the structure's symmetry forbids. Where it makes a site's atoms differ, the largest is given. An NQR line leaves out the hyperfine field of that order, which would split it."], "caution": "Some of these results are doubtful; see the notes after them.", "structure": {"cell": {"a": 13.454, "b": 3.461, "c": 11.034, "beta": 116.5}, "sites": [["Pt", "2a", 0, 0, 0], ["V", "4i", 0.3262, 0, 0.7107], ["Te", "4i", -0.0039, 0, 0.7606], ["Te", "4i", 0.2161, 0, 0.1277], ["Te", "4i", 0.3351, 0, 0.4574]], "relaxed_in": "r²SCAN+rVV10", "starting_structure": "a guess, made by putting other elements into a structure that a learned potential had relaxed, and scaling its cell"}, "values": {"sites": {"Pt": {"Vzz_1e21_V_per_m2": -9.59, "asymmetry": 0.97}, "V": {"Vzz_1e21_V_per_m2": 2.68, "asymmetry": 0.51, "isotope": "51V", "quadrupole_coupling_size_MHz": 3.37, "highest_NQR_line_MHz": 0.703}, "Te1": {"Vzz_1e21_V_per_m2": -26.6, "asymmetry": 0.03}, "Te2": {"Vzz_1e21_V_per_m2": -14.2, "asymmetry": 0.9}, "Te3": {"Vzz_1e21_V_per_m2": -13.0, "asymmetry": 0.15}}}, "ground_state": {"method": "r²SCAN+rVV10", "program": "dft", "energy_above_hull_meV_per_atom": 191, "magnetic_order": "antiferromagnetic"}, "notes_on_the_results": {"notes": ["By Löwdin's projections in the DFT code, Pt's d orbitals hold 9.06 electrons, and dxy + dx²−y² − (dxz + dyz)/2 − dz² is +0.21, with z along the axis of Vzz. These counts move charge from anions to cations, so they compare only between sites with like neighbours, and to about 0.03 electron. A positive imbalance makes Vzz more positive, but uneven p orbitals, which aren't counted, often outweigh it.", "The gradient at Pt is what is left of large parts that cancel.", "At V, Te1, Te2 and Te3, a coarser mesh of k-points may change the gradient by up to a quarter, or by 0.04 × 10²¹ V/m² where it is small.", "Where the asymmetry is near 1, Vzz's sign and axis say little.", "The remaining notes are on the crystal's structure and ground state.", "DFT often gives a metal weak moments that the real one lacks, so this one's may not be real."]}, "run_times": {"this_property": ["r²SCAN+rVV10 single point with electric field gradients (18 atoms, 462 k-points, spin-polarised): 84 s on 60 vCPUs (Intel Xeon).", "r²SCAN+rVV10 single point with electric field gradients on a coarser k-mesh as a check (18 atoms, 216 k-points, spin-polarised): 4.8 min on 16 vCPUs (Intel Xeon).", "r²SCAN+rVV10 single point (18 atoms, 216 k-points, spin-polarised): 5.0 min on 16 vCPUs (Intel Xeon).", "Together these used 4.0 vCPU-hours."]}}